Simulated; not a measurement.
{"formula": "YbP", "space_group": "Fm-3m", "property": "the elastic constants, and the bulk, shear and Young's moduli", "method": {"name": "small strains, starting from the crystal as relaxed in vdW-DF3-opt2", "program": "VASP 6.6.1", "run_in": "vdW-DF3-opt2", "as_run": ["VASP strained the relaxed crystal, in vdW-DF3-opt2."], "in_general": "The cell is strained slightly along each independent direction, its atoms are relaxed, and the elastic constants are read from the stresses, in the ground state's own method and magnetic order. The moduli are Hill's means for a dense polycrystal at 0 K. They say how a perfect crystal gives at first, and nothing of when it yields or breaks. Our DFT code, VASP or ABINIT gives the forces and stresses, and our own scripts fit the constants to them. Outside our DFT code they also relax the atoms, and they correct VASP's stress for its cutoff."}, "notes": ["VASP strained the relaxed crystal, in vdW-DF3-opt2."], "caution": "Some of these results are doubtful; see the notes after them.", "structure": {"cell": {"a": 5.567}, "sites": [["Yb", "4a", 0, 0, 0], ["P", "4b", 0.5, 0.5, 0.5]], "relaxed_in": "vdW-DF3-opt2", "starting_structure": "a calculated one from the Materials Project"}, "values": {"bulk_modulus_in_GPa": 71, "shear_modulus_in_GPa": 42, "Young's_modulus_in_GPa": 106}, "notes_on_the_results": {"notes": ["Elastic constants in GPa (atoms relaxed under strains of about 2%): C₁₁ = 183, C₁₂ = 14.5, C₄₄ = 25.5.", "A polycrystal, by Hill's mean: bulk modulus 70.8 GPa, shear modulus 42.2 GPa, Young's modulus 106 GPa, Poisson's ratio 0.25. The crystal is so anisotropic that the mean is only a rough guide, since Reuss's and Voigt's bounds put the shear modulus between 35.4 and 49.1 GPa."]}, "run_times": {"this_calculation": ["The learned potential PET-OMat, finite-difference Hessian to precondition DFT's relaxation, 2 runs (2 atoms): 1 s each on 4 vCPUs (AMD EPYC).", "VASP, vdW-DF3-opt2 relaxation in a fixed cell for the elastic constants, 2 runs (2 atoms, 21×21×21 k-mesh, 1 step): 3.8 to 4.0 min each on 16 vCPUs.", "Together these used 2.1 vCPU-hours."]}}